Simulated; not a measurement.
{"material": "amorphous SiO₂/largely crystalline HfO₂ with an oxide layer of 75% La and 25% Dy", "family": "dipole layers between amorphous silica and largely crystalline hafnia", "design": {"dopant": "La", "codopant": "Dy", "share": 25}, "added_cations_1e14_per_cm2": {"Dy": 1.81, "La": 5.44}, "method": "Learned potentials made this structure. NEP89 quenched the two films, and PET-MAD relaxed them, and then, with every mass set to 25 u, melted the middle of the stack at 5000 K, held it at 3200 K for 4.5 ps, cooled it to 1400 K in 9 ps and then to 100 K, and relaxed it. r²SCAN in our DFT code at 500 eV (PAW, Γ point, dipole correction) then relaxed it for up to 12 steps, towards 0.12 eV/Å. Atoms tagged 0 stayed where the potentials put them, and those tagged 2 moved as one body. The undoped stacks' and crystalline oxides' values were calculated beforehand in our DFT code, with the same PAW files. A threshold shift is the vacuum step of a blank, which is the same stack with a layer of HfO₂, less this stack's. The learned potential is poor for open 4f shells, so it melted Y in place of Dy, and only the DFT relaxation tells the two apart. There Dy is trivalent, with its 4f electrons held in the core, so their levels are left out of the gap.", "check_against_measurements": "This method missed its check: for six elements, differences between mean shifts were 0.32 V off, where 0.25 was allowed and predicting no change gives 0.44. That supports a large change's direction, and not its size. The other quantities are unchecked. Measured with Dy alone, in other stacks: about −0.25 V from a 1 nm cap, of which an unknown share reached the interface (Van Elshocht et al., Journal of Vacuum Science and Technology B 27, 209, 2009).", "limits": "There is no silicon channel, gate metal or fixed charge, and the layer was put at the interface by hand. The potentials have no explicit long-range electrostatics. PET-MAD's energies favour large dipoles more than r²SCAN's do, so it probably exaggerates differences between layers. The slab's free faces can set its gap. The melt's height is fixed by an assumed volume for each oxide, which the added thickness mostly repeats.", "note": "This is one small glass. Its step scatters from glass to glass by 0.6 to 1.2 V, depending on the layer, so only the mean of many is a prediction. A state's shares are as our DFT code divides it among the atoms, and another division would give other shares.", "caution": "Some of these results are doubtful; see the notes after them.", "zero_of_the_shifts": "The blank only adds HfO₂ to HfO₂, which should shift nothing, yet its vacuum step lies 0.26 ± 0.05 V from that of the stack with no layer, for an unknown cause. So the zero of these shifts is unsure by about that much, and those from the blank were mostly more negative than the measured ones.", "threshold_shift_of_all_cells_V": {"mean": -0.62, "standard_error": 0.06, "cells": 127, "mean_from_the_stack_with_no_layer": -0.359}, "r2SCAN": {"vacuum_step_hafnia_less_silica_eV": -0.554, "slab_gap_eV": 4.119, "highest_filled_state_shares": {"O": 0.95, "Si": 0.0, "Hf": 0.04, "Dy": 0.0, "La": 0.0}, "lowest_empty_state_shares": {"O": 0.53, "Si": 0.08, "Hf": 0.03, "Dy": 0.03, "La": 0.34}, "threshold_shift_V": -0.835, "largest_force_left_eV_per_angstrom": 0.095, "dopants": {"Dy": {"effective_coordination_number": 4.82, "oxygen_bond_angstrom": 2.227, "share_of_its_oxygens_on_Si": 0.73, "share_of_its_oxygens_on_Hf": 0.27}, "La": {"effective_coordination_number": 5.51, "oxygen_bond_angstrom": 2.432, "share_of_its_oxygens_on_Si": 0.36, "share_of_its_oxygens_on_Hf": 0.59}}, "Si_O_Si_bridges": 43, "oxygens_on_one_Si": 10, "O_O_bonds": 0}, "structure_from_the_learned_potentials": {"cell_angstrom": [10.5, 10.5, 29.0], "elements": "O O O Si O O Si Si O O O O O O Si O O Si Si O O O Si O O Si Si Si Si O O O Si Si O O O O O O O O O Si O Si O O O O O O Si Si Si O Si O Si O Si O O Si O Si Si O O O O O O O Hf O O O Hf O O O Hf O O O O Hf Hf Hf O Hf Hf Hf O Hf Hf O Hf O Hf Hf O O O Hf Hf O O O O O Hf O O O Hf O O O Hf Hf O Hf O Hf Hf O O O O O O O O O Hf O O O O O O O Dy O O O O O O O La O O La La O Dy O O La La La", "tags": "00101011101100111000011000001111010101111000110011001100011111110000110021212221121112122211212111211121221221111212221222212111111222112222121211111111111111111111", "positions_angstrom": [[1.993, 1.491, 8.634], [4.124, 2.274, 7.237], [3.887, 6.33, 14.75], [9.264, 4.665, 5.713], [0.138, 1.541, 10.801], [5.684, 2.677, 5.206], [6.079, 10.217, 8.632], [3.788, 3.936, 10.996], [5.581, 8.31, 12.117], [8.797, 4.752, 7.268], [8.37, 8.552, 12.074], [0.863, 5.729, 9.494], [2.145, 7.383, 7.698], [10.11, 0.345, 8.39], [6.557, 5.124, 10.69], [0.649, 9.03, 12.284], [3.643, 3.41, 9.481], [0.971, 0.713, 7.627], [4.201, 2.12, 5.632], [4.209, 0.537, 5.269], [8.827, 8.846, 5.723], [4.474, 2.985, 12.082], [9.481, 1.399, 9.572], [0.707, 1.694, 6.344], [6.186, 9.282, 5.702], [2.077, 8.446, 6.465], [9.853, 7.606, 6.032], [4.667, 9.713, 6.09], [6.286, 1.23, 15.099], [4.316, 6.564, 18.192], [8.561, 4.854, 13.984], [6.87, 4.672, 9.169], [0.854, 7.152, 8.662], [8.82, 4.199, 12.563], [7.365, 2.613, 7.337], [4.948, 5.165, 10.964], [4.688, 10.034, 7.679], [3.161, 8.346, 11.082], [1.313, 6.665, 11.919], [0.85, 8.28, 9.829], [4.379, 0.044, 11.505], [10.065, 7.369, 7.659], [2.804, 2.816, 5.059], [7.881, 3.848, 8.254], [6.13, 1.032, 9.52], [9.533, 1.311, 11.989], [1.689, 9.894, 7.069], [1.978, 3.761, 7.335], [10.043, 4.754, 11.622], [7.196, 6.55, 11.039], [3.549, 8.567, 5.789], [7.71, 10.076, 7.726], [4.642, 9.081, 10.979], [0.974, 5.318, 11.08], [2.926, 2.761, 8.204], [8.186, 3.61, 5.04], [1.425, 3.113, 5.95], [5.644, 8.969, 9.685], [9.65, 9.055, 12.956], [9.55, 0.195, 13.159], [7.059, 7.599, 12.27], [7.353, 4.09, 11.714], [8.396, 0.907, 10.832], [1.562, 8.143, 11.278], [9.304, 6.249, 5.296], [7.235, 2.443, 5.714], [7.643, 9.903, 6.115], [7.726, 0.898, 5.424], [8.962, 2.889, 9.156], [2.266, 4.384, 11.396], [0.268, 4.088, 5.38], [0.856, 7.983, 5.481], [8.418, 4.852, 23.908], [9.508, 8.412, 20.31], [1.873, 3.099, 23.532], [4.264, 3.142, 18.262], [8.415, 1.353, 23.903], [0.402, 10.1, 22.146], [9.788, 8.35, 22.433], [4.312, 1.322, 20.216], [9.452, 6.67, 18.429], [0.4, 3.102, 22.144], [5.65, 8.331, 18.443], [9.411, 10.133, 18.282], [9.522, 4.812, 20.236], [3.125, 10.107, 21.948], [1.546, 6.597, 18.081], [1.874, 10.1, 23.534], [1.874, 6.599, 23.527], [7.125, 6.6, 23.535], [1.777, 4.91, 19.965], [2.896, 3.167, 19.781], [4.54, 8.352, 22.43], [2.91, 10.073, 19.855], [3.168, 8.352, 23.9], [8.072, 10.13, 19.845], [8.107, 6.59, 19.893], [6.434, 2.728, 14.462], [7.121, 3.1, 23.532], [1.799, 8.292, 20.023], [8.109, 3.084, 19.83], [0.241, 4.853, 18.477], [0.725, 1.351, 23.96], [4.316, 8.367, 20.205], [3.168, 4.85, 23.898], [9.788, 1.35, 22.432], [0.302, 1.413, 18.606], [5.977, 8.354, 23.96], [5.65, 3.099, 22.142], [7.003, 8.344, 20.02], [1.795, 1.381, 20.028], [0.04, 8.3, 16.646], [5.542, 1.372, 18.522], [3.127, 6.602, 21.944], [2.79, 8.976, 15.437], [5.652, 6.602, 22.145], [4.535, 1.35, 22.432], [0.727, 4.853, 23.958], [5.981, 0.227, 13.859], [8.376, 10.101, 21.949], [7.123, 10.1, 23.532], [9.786, 4.851, 22.433], [8.418, 8.35, 23.906], [5.628, 4.841, 18.406], [0.727, 8.348, 23.958], [2.974, 6.579, 19.747], [0.267, 8.347, 18.658], [1.458, 3.123, 18.232], [9.431, 3.063, 18.266], [1.489, 10.119, 18.302], [6.969, 4.803, 19.961], [8.375, 6.6, 21.95], [0.402, 6.6, 22.138], [5.976, 4.85, 23.957], [6.812, 3.022, 18.111], [9.524, 1.359, 20.267], [4.539, 4.85, 22.428], [5.974, 1.35, 23.958], [3.121, 3.096, 21.945], [3.167, 1.352, 23.908], [4.321, 4.871, 20.217], [8.372, 3.104, 21.948], [10.146, 5.072, 16.484], [5.654, 10.101, 22.139], [5.945, 1.386, 11.712], [7.765, 0.991, 15.789], [4.114, 10.122, 18.194], [9.177, 2.625, 12.842], [6.578, 4.976, 16.26], [6.656, 10.153, 18.346], [6.844, 6.97, 13.749], [6.977, 1.401, 20.072], [8.189, 6.799, 16.125], [5.136, 1.167, 16.269], [0.391, 1.176, 16.449], [8.441, 3.338, 16.031], [2.738, 0.441, 16.423], [6.848, 6.601, 18.26], [9.479, 10.153, 15.999], [6.275, 8.301, 16.413], [9.505, 8.434, 14.409], [4.95, 8.511, 14.611], [5.526, 4.854, 14.171], [1.723, 6.923, 15.739]]}, "structure_after_r2SCAN": {"cell_angstrom": [10.5, 10.5, 29.0], "elements": "O O O Si O O Si Si O O O O O O Si O O Si Si O O O Si O O Si Si Si Si O O O Si Si O O O O O O O O O Si O Si O O O O O O Si Si Si O Si O Si O Si O O Si O Si Si O O O O O O O Hf O O O Hf O O O Hf O O O O Hf Hf Hf O Hf Hf Hf O Hf Hf O Hf O Hf Hf O O O Hf Hf O O O O O Hf O O O Hf O O O Hf Hf O Hf O Hf Hf O O O O O O O O O Hf O O O O O O O Dy O O O O O O O La O O La La O Dy O O La La La", "tags": "00101011101100111000011000001111010101111000110011001100011111110000110021212221121112122211212111211121221221111212221222212111111222112222121211111111111111111111", "positions_angstrom": [[1.993, 1.491, 8.634], [4.124, 2.274, 7.237], [4.251, 6.32, 14.514], [9.264, 4.665, 5.713], [0.203, 1.59, 10.715], [5.684, 2.677, 5.206], [6.117, 10.237, 8.598], [3.886, 3.956, 10.966], [5.802, 8.312, 11.98], [8.797, 4.752, 7.268], [8.624, 8.576, 11.806], [0.947, 5.735, 9.463], [2.145, 7.383, 7.698], [10.11, 0.345, 8.39], [6.64, 5.181, 10.622], [0.886, 9.114, 12.203], [3.664, 3.453, 9.449], [0.971, 0.713, 7.627], [4.201, 2.12, 5.632], [4.209, 0.537, 5.269], [8.827, 8.846, 5.723], [4.558, 2.966, 12.01], [9.506, 1.431, 9.541], [0.707, 1.694, 6.344], [6.186, 9.282, 5.702], [2.077, 8.446, 6.465], [9.853, 7.606, 6.032], [4.667, 9.713, 6.09], [6.759, 1.216, 14.76], [4.98, 6.634, 17.854], [8.844, 4.911, 13.904], [6.824, 4.634, 9.122], [0.854, 7.152, 8.662], [8.983, 4.248, 12.477], [7.365, 2.613, 7.337], [5.048, 5.189, 10.954], [4.688, 10.034, 7.679], [3.318, 8.306, 10.942], [1.449, 6.714, 11.875], [0.904, 8.293, 9.804], [4.496, 0.006, 11.518], [10.065, 7.369, 7.659], [2.804, 2.816, 5.059], [7.881, 3.848, 8.254], [6.178, 1.048, 9.487], [9.638, 1.361, 11.928], [1.689, 9.894, 7.069], [1.978, 3.761, 7.335], [10.174, 4.807, 11.536], [7.329, 6.617, 10.754], [3.549, 8.567, 5.789], [7.71, 10.076, 7.726], [4.781, 9.077, 10.92], [1.109, 5.359, 11.044], [2.926, 2.761, 8.204], [8.186, 3.61, 5.04], [1.425, 3.113, 5.95], [5.748, 8.968, 9.606], [9.844, 9.085, 12.767], [9.74, 0.214, 13.045], [7.3, 7.631, 12.022], [7.506, 4.227, 11.668], [8.453, 0.964, 10.818], [1.728, 8.175, 11.195], [9.304, 6.249, 5.296], [7.235, 2.443, 5.714], [7.643, 9.903, 6.115], [7.726, 0.898, 5.424], [8.981, 2.92, 9.139], [2.38, 4.424, 11.397], [0.268, 4.088, 5.38], [0.856, 7.983, 5.481], [9.111, 4.917, 23.53], [10.184, 8.454, 19.928], [2.567, 3.164, 23.154], [4.923, 3.209, 17.903], [9.109, 1.418, 23.526], [1.095, 10.165, 21.769], [10.482, 8.414, 22.055], [4.967, 1.38, 19.84], [10.104, 6.7, 18.039], [1.093, 3.166, 21.767], [6.296, 8.388, 18.136], [10.036, 10.194, 17.95], [10.199, 4.879, 19.868], [3.818, 10.172, 21.571], [2.181, 6.667, 17.706], [2.567, 10.165, 23.156], [2.568, 6.664, 23.15], [7.818, 6.664, 23.158], [2.439, 4.964, 19.566], [3.556, 3.217, 19.409], [5.234, 8.417, 22.053], [3.554, 10.132, 19.478], [3.862, 8.417, 23.522], [8.71, 10.184, 19.502], [8.784, 6.635, 19.528], [6.756, 2.625, 13.941], [7.814, 3.164, 23.155], [2.458, 8.356, 19.633], [8.756, 3.131, 19.486], [0.907, 4.909, 18.109], [1.419, 1.416, 23.582], [4.978, 8.432, 19.85], [3.862, 4.914, 23.521], [10.481, 1.415, 22.055], [0.938, 1.475, 18.26], [6.67, 8.419, 23.583], [6.343, 3.164, 21.765], [7.67, 8.399, 19.679], [2.448, 1.436, 19.664], [0.594, 8.383, 16.266], [6.178, 1.409, 18.162], [3.82, 6.666, 21.567], [3.242, 9.049, 15.076], [6.346, 6.667, 21.768], [5.229, 1.414, 22.055], [1.42, 4.918, 23.58], [6.444, 0.111, 13.609], [9.069, 10.165, 21.572], [7.817, 10.165, 23.155], [10.479, 4.915, 22.055], [9.112, 8.415, 23.528], [6.267, 4.89, 18.065], [1.421, 8.412, 23.581], [3.632, 6.642, 19.379], [0.915, 8.39, 18.275], [2.122, 3.152, 17.85], [10.087, 3.146, 17.919], [2.099, 10.194, 17.926], [7.639, 4.846, 19.603], [9.068, 6.665, 21.572], [1.096, 6.664, 21.761], [6.669, 4.915, 23.58], [7.481, 3.034, 17.758], [10.185, 1.43, 19.901], [5.232, 4.915, 22.051], [6.668, 1.414, 23.581], [3.815, 3.161, 21.568], [3.86, 1.417, 23.53], [4.972, 4.932, 19.858], [9.065, 3.169, 21.571], [10.841, 5.095, 16.094], [6.348, 10.166, 21.762], [6.061, 1.393, 11.69], [8.245, 1.08, 15.438], [4.737, 10.152, 17.823], [9.364, 2.686, 12.784], [7.01, 4.945, 16.018], [7.307, 10.208, 17.987], [7.186, 6.926, 13.464], [7.625, 1.449, 19.727], [8.691, 6.79, 15.781], [5.649, 1.214, 15.954], [0.848, 1.258, 16.08], [9.05, 3.303, 15.779], [3.238, 0.511, 16.018], [7.498, 6.654, 17.929], [9.937, 10.192, 15.74], [6.896, 8.343, 16.105], [9.679, 8.43, 14.193], [5.388, 8.484, 14.456], [5.885, 4.807, 14.032], [2.124, 6.874, 15.324]]}, "notes_on_the_results": {"known_limit": "Where our DFT code holds a lanthanide's 4f shell in the core, it uses pslibrary's PAW files with an added f projector. That projector was set by agreement with VASP, so a repeat in VASP isn't wholly independent. "}, "run_times": ["melt and quench of 2 cells with the learned potential PET-MAD, 64 runs (164 atoms): 2,838 to 6,521 s each on 4 vCPUs (AMD EPYC, Intel Xeon).", "r²SCAN relaxation in our DFT code, 127 runs (164 atoms): 148 to 838 s each on 16 vCPUs (AMD EPYC, Intel Xeon).", "HSE06 single point in our DFT code, 4 runs (164 atoms): 502 to 893 s each on 16 vCPUs (AMD EPYC, Intel Xeon)."]}